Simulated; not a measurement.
{"formula": "Pb2AsI", "space_group": "R-3m", "property": "optical response and colour of a metal", "method": {"name": "r²SCAN+rVV10", "program": "dft", "known_error": "In our tests on 21 metals, its reflectance near 633 nm missed the measured one by 4 percentage points in the median, but by 19 to 28 in copper, TiN and AuAl₂, and in an earlier test by 38 in VN."}, "notes": ["The spectrum is that of independent particles, without local fields or spin–orbit coupling. The free electrons' damping isn't calculated, but taken as 0.1 eV. The transitions between bands are smeared by 0.1 eV, and their lifetimes, which would smooth peaks and dips, are left out.", "A reflectance is a flat surface's at normal incidence, and the colour is that of its mirror reflection in daylight. They and ε are means over polarisations. The film is free-standing and has that mean ε, and the sunlight is AM1.5G. The sphere is far smaller than the wavelength, and a value for a range is a mean over photon energy."], "caution": "Some of these results are doubtful; see the notes after them.", "structure": {"cell": {"a": 4.4, "c": 23.322}, "sites": [["Pb", "6c", 0, 0, 0.2672], ["As", "3a", 0, 0, 0], ["I", "3b", 0, 0, 0.5]], "relaxed_in": "r²SCAN+rVV10", "starting_structure": "a calculated one, made by putting other elements into a structure from the Materials Project or the Crystallography Open Database and relaxing it with the learned potential PET-OMat"}, "values": {"unscreened_plasma_energy_of_free_electrons_eV": null, "polarisation_of_plasmon_and_onset": "none, as they are those of the mean ε", "lowest_plasmon_eV": null, "interband_onset_eV": 0.47, "reflectance_percent": {"450 nm": 58, "550 nm": 53, "633 nm": 49, "650 nm": 49}, "permittivity_at_633_nm": {"ε1": 26, "ε2": 16}, "interband_ε2": {"0.5 eV": 1.1, "0.75 eV": 1.9, "1 eV": 3.2, "1.25 eV": 5.8, "1.5 eV": 9.3, "2 eV": 18, "3 eV": 34, "5 eV": 4.4}, "colour_CIELAB": {"L*": 78, "a*": -1, "b*": -5, "C*": 5}, "sunlight_absorbed_by_an_opaque_piece_percent": 51, "daylight_through_a_10_nm_film_percent": 16, "width_of_hyperbolic_range_eV": 0.0, "absorption_of_a_small_sphere_in_water_um2_per_um3": {"400 to 700 nm": 5.7, "700 to 1350 nm": 1.3}, "mean_interband_ε2_from_800_to_2500_nm": 4.2}, "ground_state": {"method": "r²SCAN+rVV10", "program": "dft", "energy_above_hull_meV_per_atom": 0, "magnetic_order": "none"}, "notes_on_the_results": {"notes": ["In this method it is a semimetal, whose few free carriers depend on how the Fermi level is smeared. Their plasma energy comes out about 0.7 eV (0.7 across c and 0.5 along c), which is too rough to count as a value, and the plasmon gets none either.", "Up to 8 eV, the mean ε₂ of the transitions between bands has local peaks of 36 at 2.9 eV and 4.3 at 7.1 eV. It first reaches 1 at 0.47 eV.", "At 633 nm, depending on the polarisation, it reflects 52% across c and 43% along c, a contrast of 9 points.", "The absorption of a small sphere of it in water has no strong, clear peak between 0.5 and 5 eV, but rises to 130 μm² per μm³ by 5 eV. The sphere's plasmon needs ε₁ near −3.5 and a small ε₂.", "From 6.48 eV to 7.04 eV, ε₁ is negative for one polarisation and positive for another, and that is the widest of several such stretches. But to count as hyperbolic it has to be larger in size than ε₂ in both, and no such range is 0.05 eV wide. Within that stretch it comes nearest at 6.86 eV, where ε is 1.6 + 2.1i across c and −1.0 + 1.3i along c.", "The remaining notes are on the crystal's structure and ground state.", "Spin–orbit coupling takes the ground state's density of states at the Fermi level from 0.03 to 0.06 per eV per atom."]}, "run_times": {"this_property": ["r²SCAN+rVV10 single point with independent-particle optics (4 atoms, 500 k-points, 67 bands, k·p interpolation between the k-points): 52 s on 4 vCPUs (Intel Xeon)."]}}